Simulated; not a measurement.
{"formula": "CuZnF6", "space_group": "R-3", "property": "relaxed structure and formation energy", "method": {"name": "r²SCAN", "program": "dft", "known_error": "On oxides and halides in our tests, it missed measured formation enthalpies by 0.07 eV per atom and volumes by 1% on average. Its competing phases and elements may have used one too. Put on one zero, their energies agreed within 0.13 meV per atom in nine of ten, but about one magnetic run in fifty ended in another state."}, "notes": ["The hull is built from a list of measured and predicted phases of these elements, in the same method. Most of those were relaxed by a learned potential and then loosely by DFT, which in a few left the potential's cell as it was.", "In our tests the cohesive energies of 22 transition metals missed by 0.4 eV per atom on average, and a compound carries its elements' errors in proportion.", "The states at the Fermi level are averaged over about 0.1 eV.", "The formation energy is relative to fcc Cu, hcp Zn and F₂ molecules.", "Our list of phases has no other structure of this formula, so none was compared.", "Without a U, r²SCAN can turn an insulating oxide or halide with moments into a metal.", "r²SCAN can give a metal moments that are too large, or that the real one lacks, and can choose the wrong order."], "caution": "Some of these results are doubtful; see the notes after them.", "values": {"formation_energy_eV_per_atom": -1.776, "energy_above_hull_meV_per_atom": 33, "cohesive_energy_eV_per_atom": 3.11, "band_gap_eV": 0.0, "states_at_fermi_level_per_eV_per_atom": 0.25, "unenhanced_sommerfeld_coefficient_mJ_per_K2_per_mol_of_atoms": 0.59, "density_g_per_cm3": 4.34, "volume_Å3_per_atom": 11.61, "magnetic_order": "ferromagnetic", "kind_of_order_is_decided_in_this_method": true, "net_moment_μB_per_formula_unit": 1.0, "dimensions_of_bonding": 3, "is_polar": false, "nearest_neighbours_Å": {"Cu–F": 1.84, "Zn–F": 1.95}, "neighbours": {"Cu": "6 F at 1.84 Å [CuF₆ octahedron]", "Zn": "6 F at 1.95 Å [ZnF₆ octahedron]", "F": "1 Cu at 1.84 Å and 1 Zn at 1.95 Å (Cu–F–Zn 143°)"}, "shortest_distances_of_other_pairs_Å": {"Cu–Zn": 3.6}, "lowest_mixture_of_other_formulas": [{"formula": "CuF3", "space_group": "R-3c", "share_of_atoms": 0.5, "formation_energy_eV_per_atom": -1.662, "structure_is_from": "our own calculations"}, {"formula": "ZnF2", "space_group": "P4_2/mnm", "share_of_atoms": 0.375, "formation_energy_eV_per_atom": -2.591, "structure_is_from": "the Materials Project"}, {"formula": "F2", "space_group": "C2/c", "share_of_atoms": 0.125, "formation_energy_eV_per_atom": -0.048, "structure_is_from": "the Materials Project"}], "energy_above_that_mixture_meV_per_atom": 33}, "structure": {"cell": {"a": 4.955, "c": 13.111}, "sites": [["Cu", "3a", 0, 0, 0], ["Zn", "3b", 0, 0, 0.5], ["F", "18f", 0.0121, 0.3862, 0.7477]], "relaxed_in": "r²SCAN", "before_relaxation": {"source": "a calculated one from the Alexandria database", "space_group": "R-3", "cell": {"a": 5.059, "c": 13.343}, "sites": [["Cu", "3a", 0, 0, 0], ["Zn", "3b", 0, 0, 0.5], ["F", "18f", 0.0136, 0.386, 0.7478]]}}, "notes_on_the_results": {"notes": ["DFT reaches this structure both by itself and after a learned potential has taken the relaxation's first steps. No distortion of lower symmetry was looked for, except any that an order of spins or orbitals brings, so the crystal may be unstable against one.", "Through its 6 F, Cu shares corners with 6 Zn. Through its 6 F, Zn shares corners with 6 Cu.", "The Cu ions lie on a symmetry axis and, by a rough count from the net moment, may have their d level partly filled, and no run started from a Jahn–Teller distortion that alternates from ion to ion. So r²SCAN could have missed a gap that needs such a distortion, or an order of the orbitals or charges.", "Its electrons could fill whole bands, but these overlap the next by at least 0.89 eV."]}, "run_times": {"relaxation_and_ground_state": ["The learned potential PET-MAD, first guess at the structure, which DFT may not use (8 atoms): 14 s on 4 vCPUs (Intel Xeon).", "r²SCAN single point, 8 runs (8 atoms): from 8 s (7×7×7 k-mesh, light settings) to 14 s (400 k-points, spin-polarised, light settings) on 4 vCPUs (AMD EPYC), summing to 91 s.", "r²SCAN single point, 7 runs (spin-polarised): from 10 s (16 atoms, 196 k-points, light settings) to 99 s (32 atoms, 280 k-points) on 16 vCPUs, summing to 3.6 min.", "r²SCAN relaxation, 4 runs (spin-polarised): from 9 s (8 atoms, 162 k-points, 6 steps) to 1.9 min (32 atoms, 112 k-points, 11 steps) on 16 vCPUs, summing to 3.0 min.", "r²SCAN single point with band energies, 2 runs (8 atoms, 10×10×10 k-mesh, spin-polarised): 11 s (bands at 67 k-points) and 16 s (bands at 391 k-points) on 16 vCPUs (AMD EPYC).", "Together these used 2.0 vCPU-hours."]}}